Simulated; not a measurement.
{"material": "amorphous As₃₉Se₄₈Te₁₃", "family": "infrared chalcogenide glasses", "design": {"base": "Se", "second": "As", "second_percent": 39, "third": "Te", "third_percent": 13, "fourth": null, "fourth_percent": 0}, "nominal_atomic_percent": {"As": 39.0, "Se": 48.0, "Te": 13.0}, "method": "One cell of this glass, which learned potentials quenched from the melt and DFT then relaxed. One cell's values scatter about the glass's. The melts were cooled under a load, which was chosen to bring six trial glasses near their measured densities. So fast a quench leaves more disorder than a real glass has, and the composition may really crystallise or unmix. VASP then calculated the cells in r²SCAN+rVV10 at one k-point, without spin. A cell counts as relaxed if no force is over 0.15 eV/Å. A learned potential proposes how the ions follow a strain or a field, and directions in which it slides are pinned. That can leave one cell's modulus a fifth too high. The moduli are Voigt's averages, an upper bound. Neighbours are counted within 0.4 Å of the sum of their covalent radii but not across four-membered rings, and their means are over the atoms. The mean bond length averages each kind of bond's median. The formation energy is from the elements' crystals and molecules, whose runs had their own cutoff and k-meshes, with no correction. The electrons' responses are plain r²SCAN's. The spectrum is of independent electrons on a finer mesh, with the empty bands raised by HSE06's shift. Tauc's line is fitted where α is 100,000 to 400,000 per cm. The index is at 1550 nm, from that spectrum alone. The index leaves out the defects' absorption, below the Tauc gap or under 0.25 eV in r²SCAN. A nearly gapless cell's index can be a fifth from the others'.", "check_against_measurements": {"summary": "Against measurements on chalcogenide films and glasses, this method's mean error, and its root-mean-square error in a change, were: density 3% low and 4% (32 cases, and 1 with no value); Young's modulus 14% low and 20% (32 cases); index 7% high and 11% (18 cases); dielectric constant κ 4% high and 24% (8 cases, and 2 with no value); Tauc gap 22% low and 29% (27 cases). Over amorphous materials of all sorts, they were 1% high and 2% for 50 bond lengths, and 1% high and 13% for 53 coordination numbers. Between like materials the Tauc gap did no better than predicting no change. There were too few cases to judge dielectric constant κ. No formation energy or thermal conductivity was compared.", "properties": {"density": {"bar": "met", "least_change_taken_as_resolved": "10%"}, "Young's modulus": {"bar": "missed, with an error in a change of 20%, against a bar of 13% and 44% for predicting no change", "least_change_taken_as_resolved": "22%"}, "refractive index": {"bar": "missed, with an error in a change of 11%, against a bar of 3.5% and 22% for predicting no change", "least_change_taken_as_resolved": "13%"}, "mean bond length": {"bar": "missed, with an error in a change of 2.7% among films, against a bar of 2% and 22% for predicting no change", "least_change_taken_as_resolved": "4%"}, "mean coordination number": {"bar": "missed, with an error in a change of 13% (15% among films), against a bar of 10% and 69% for predicting no change", "least_change_taken_as_resolved": "17%"}}, "failed": {"Tauc gap, between like materials": "an error in a change of 29%, against a bar of 9% and 24% for predicting no change"}}, "atoms_in_the_cell": {"As": 38, "Se": 47, "Te": 13}, "density_g_per_cm3": 4.659, "youngs_modulus_gpa": 17.583, "mean_coordination": 2.388, "mean_bond_length_angstrom": 2.478, "formation_energy_ev_per_atom": -0.008, "static_dielectric_constant": 13.759, "refractive_index": 3.138, "tauc_gap_ev": 1.246, "bulk_modulus_gpa": 14.164, "shear_modulus_gpa": 6.799, "electronic_dielectric_constant": 9.105, "hse06_gap_between_levels_at_gamma_ev": 1.376, "failures": [], "structure_from_the_learned_potential": {"cubic_cell_side_angstrom": 14.279, "positions_angstrom": {"As": [[5.001, 5.25, 5.871], [12.351, 3.245, 5.308], [10.695, 13.581, 4.607], [7.247, 5.325, 11.44], [3.964, 14.064, 10.684], [5.51, 8.567, 8.971], [3.701, 9.495, 2.904], [4.318, 6.488, 1.679], [0.29, 5.61, 12.42], [0.994, 2.592, 1.403], [2.279, 2.198, 4.565], [13.104, 9.86, 1.684], [0.113, 13.32, 2.939], [9.265, 13.497, 9.248], [13.246, 2.718, 10.872], [8.865, 12.652, 13.544], [5.95, 2.376, 3.526], [4.424, 8.68, 6.715], [6.23, 11.886, 7.914], [12.742, 0.09, 1.412], [5.573, 0.36, 14.144], [9.32, 10.543, 6.111], [13.599, 8.501, 4.927], [9.571, 4.869, 12.092], [3.895, 3.733, 3.432], [11.097, 7.658, 0.105], [12.216, 11.5, 9.99], [8.325, 1.883, 10.891], [6.84, 3.552, 0.097], [3.186, 5.71, 9.12], [3.96, 2.059, 7.895], [9.581, 1.576, 4.424], [8.665, 5.899, 4.867], [11.737, 6.202, 7.259], [2.599, 8.877, 13.538], [14.152, 8.547, 10.513], [0.558, 0.132, 12.891], [2.156, 9.043, 7.635]], "Se": [[10.969, 10.037, 0.553], [2.192, 3.282, 6.77], [5.475, 5.403, 8.256], [10.201, 0.371, 11.154], [9.695, 3.697, 9.981], [11.99, 5.624, 4.955], [7.746, 0.973, 8.656], [11.026, 13.93, 7.574], [12.722, 8.461, 7.189], [11.874, 9.25, 10.715], [12.956, 7.45, 1.709], [13.096, 6.261, 10.67], [1.912, 6.645, 7.29], [10.706, 13.303, 2.133], [4.214, 12.689, 0.365], [6.462, 6.885, 4.876], [0.627, 3.741, 3.497], [11.341, 2.702, 3.197], [1.345, 9.737, 5.456], [6.517, 5.878, 13.66], [9.096, 3.003, 13.702], [6.904, 13.551, 12.477], [13.339, 12.801, 13.9], [3.683, 7.715, 10.357], [12.259, 2.489, 13.082], [6.435, 3.25, 5.735], [12.452, 10.414, 4.004], [8.964, 11.023, 11.755], [8.093, 10.366, 8.175], [5.289, 10.775, 5.941], [7.402, 3.967, 2.39], [2.654, 6.556, 14.196], [1.124, 3.526, 11.577], [2.937, 7.273, 3.508], [5.392, 8.643, 1.408], [3.336, 3.232, 1.135], [13.637, 0.454, 4.755], [10.249, 2.651, 6.488], [0.253, 9.071, 12.877], [2.379, 0.9, 9.259], [2.03, 10.156, 1.265], [13.74, 0.375, 10.735], [0.183, 11.447, 9.562], [8.485, 12.563, 5.096], [5.028, 10.849, 9.68], [9.273, 6.794, 1.439], [1.881, 0.388, 2.024]], "Te": [[0.213, 13.656, 6.925], [2.338, 12.592, 12.156], [8.575, 7.47, 10.634], [2.617, 12.564, 6.131], [9.17, 6.862, 7.247], [12.842, 4.707, 14.26], [4.301, 1.782, 12.341], [5.859, 12.451, 2.381], [9.536, 8.049, 3.653], [11.647, 11.435, 7.219], [4.549, 0.315, 5.97], [8.137, 8.911, 13.035], [7.99, 11.053, 1.296]]}}, "structure_relaxed_by_dft": {"cubic_cell_side_angstrom": 14.308, "positions_angstrom": {"As": [[5.082, 5.245, 5.889], [12.323, 3.279, 5.459], [10.706, 13.554, 4.616], [7.243, 5.452, 11.486], [4.089, 13.878, 10.97], [5.532, 8.603, 8.883], [3.562, 9.379, 2.927], [4.186, 6.443, 1.47], [0.747, 5.535, 11.244], [0.791, 2.827, 1.867], [2.391, 2.154, 4.768], [13.043, 10.064, 1.864], [14.3, 13.474, 2.902], [9.504, 13.531, 9.653], [12.924, 2.543, 10.678], [8.871, 12.654, 13.731], [6.012, 2.397, 3.464], [4.342, 8.599, 6.669], [5.894, 11.991, 7.947], [12.663, 0.18, 1.339], [5.47, 0.546, 0.061], [9.05, 10.746, 6.16], [13.377, 8.489, 5.046], [9.603, 5.06, 12.039], [3.937, 3.72, 3.556], [11.731, 7.411, 0.236], [12.181, 11.587, 10.182], [8.332, 2.023, 11.077], [6.933, 3.685, 0.05], [3.465, 5.577, 9.121], [4.19, 1.572, 7.895], [9.657, 1.538, 4.351], [8.688, 5.934, 4.815], [11.626, 6.212, 7.343], [2.516, 9.097, 13.555], [14.077, 8.662, 10.585], [0.488, 0.169, 12.799], [2.072, 8.865, 7.659]], "Se": [[10.945, 9.661, 0.691], [2.511, 3.094, 7.017], [5.754, 5.415, 8.221], [10.293, 0.692, 11.477], [9.496, 3.87, 9.92], [11.899, 5.65, 5.016], [7.757, 0.724, 9.029], [10.998, 13.888, 7.7], [12.719, 8.412, 7.368], [11.81, 9.35, 10.966], [13.508, 7.684, 1.876], [12.95, 6.389, 10.626], [2.09, 6.436, 7.312], [10.713, 13.271, 2.119], [4.216, 12.83, 0.604], [6.455, 6.869, 4.744], [0.672, 3.863, 4.055], [11.512, 2.69, 3.258], [1.292, 9.47, 5.454], [6.592, 6.056, 13.754], [9.236, 3.24, 13.745], [6.979, 13.873, 12.748], [13.38, 12.863, 13.953], [3.888, 7.597, 10.366], [12.505, 3.188, 12.994], [6.519, 3.239, 5.682], [12.398, 10.534, 4.204], [8.789, 11.053, 11.91], [8.071, 10.997, 8.357], [5.336, 10.681, 5.944], [7.383, 4.093, 2.358], [2.6, 6.69, 13.929], [0.857, 3.338, 10.348], [2.768, 7.132, 3.33], [5.213, 8.635, 1.33], [3.07, 3.513, 1.303], [13.488, 0.456, 4.763], [10.132, 2.591, 6.448], [0.17, 9.204, 12.955], [2.627, 0.27, 9.162], [1.957, 10.264, 1.323], [13.675, 0.247, 10.668], [0.05, 11.401, 9.54], [8.379, 12.801, 5.099], [4.726, 10.779, 9.623], [10.086, 6.141, 1.47], [1.794, 0.59, 2.126]], "Te": [[0.346, 13.618, 6.79], [2.197, 12.546, 12.247], [8.472, 7.64, 10.64], [2.584, 12.446, 5.801], [9.116, 7.031, 7.174], [0.127, 4.789, 13.707], [4.111, 1.749, 12.433], [5.922, 12.524, 2.517], [9.504, 7.896, 3.253], [11.453, 11.371, 7.39], [4.547, 0.162, 5.638], [8.007, 8.874, 13.149], [7.905, 11.012, 1.322]]}}, "run_times": ["melt and quench on a learned NEP in LAMMPS, and an anneal on PET-MAD-S 1.6, 6 runs (98 to 102 atoms): 1,443 to 1,815 s each on 4 vCPUs (AMD EPYC).", "r²SCAN+rVV10 relaxation in VASP, 6 runs (98 to 102 atoms): 626 to 2,732 s each on 16 vCPUs (AMD EPYC, Intel Xeon).", "r²SCAN response to a field in VASP, 4 runs (98 to 102 atoms): 1,157 to 2,271 s each on 16 vCPUs (AMD EPYC, Intel Xeon).", "r²SCAN+rVV10 force constants in VASP, 4 runs (98 to 102 atoms): 643 to 824 s each on 16 vCPUs (AMD EPYC).", "r²SCAN+rVV10 elastic constants in VASP, 6 runs (98 to 102 atoms): 636 to 1,210 s each on 16 vCPUs (AMD EPYC, Intel Xeon).", "HSE06 levels in VASP, 4 runs (98 to 102 atoms): 151 to 249 s each on 16 vCPUs (AMD EPYC).", "r²SCAN optical spectrum in VASP, 4 runs (98 to 102 atoms): 483 to 1,073 s each on 16 vCPUs (AMD EPYC, Intel Xeon)."]}